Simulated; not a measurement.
{"formula": "SrWO4", "space_group": "I4_1/a", "property": "relaxed structure and ground state", "method": {"name": "r²SCAN", "program": "ABINIT 10.8.3", "in_general": "The crystal is relaxed with density functional theory in ABINIT, a plane-wave PAW code, using r²SCAN, a meta-GGA functional, with spin. DFT starts from a learned potential's guess (PET-MAD or PET-OMat) where that lies near the starting structure, and from the starting structure too where the guess goes far. A few collinear magnetic orders are tried wherever a moment survives, and the relaxation keeps the starting symmetry unless such an order lowers it. All this is at 0 K, for perfectly ordered crystals, without zero-point energy, spin–orbit coupling, a Hubbard U or long-range dispersion forces. ABINIT's PAW files are the JTH set, which was made with PBE.", "caveats": ["With this program's PAW files, the formation energies of some oxides, nitrides and fluorides lay 0.04 to 0.07 eV per atom from another program's in tests."]}, "values": {"volume_Å3_per_atom": 14.67, "density_g_per_cm3": 6.33, "formation_energy_eV_per_atom": -2.873, "band_gap_eV": 4.92, "least_direct_gap_eV": 4.92, "magnetic_order": "none"}, "structure": {"origin_choice": 2, "cell": {"a": 5.432, "c": 11.928}, "sites": [["Sr", "4a", 0, 0.25, 0.125], ["W", "4b", 0, 0.25, 0.625], ["O", "16f", 0.1412, 0.0145, 0.7078]], "relaxed_in": "r²SCAN", "starting_structure": "a calculated one from the Materials Project", "before_relaxation": {"space_group": "I4_1/a", "origin_choice": 2, "cell": {"a": 5.44, "c": 11.94}, "sites": [["Sr", "4a", 0, 0.25, 0.125], ["W", "4b", 0, 0.25, 0.625], ["O", "16f", 0.1422, 0.0144, 0.708]]}}, "notes_on_the_results": {"notes": ["Relaxed SrWO₄: space group I4_1/a, 12 atoms in the primitive cell, 14.67 Å³ per atom, 6.33 g/cm³", "Neighbours: Sr has 8 O (4 at 2.57 and 4 at 2.62 Å) [SrO₈ triangular dodecahedron]. W has 4 O at 1.79 Å [WO₄ tetrahedron]. O has 1 W at 1.79 Å and 2 Sr at 2.57 and 2.62 Å. The shortest Sr–W distance is 3.84 Å.", "Formation energy: −2.873 eV per atom, from fcc Sr (space group Fm-3m, ferromagnetic in r²SCAN, unlike the real metal; the moments lower it by about 8 meV per atom), bcc W (space group Im-3m) and O₂ molecules.", "Magnetism: no moments survive from a start with parallel spins.", "Band gap (r²SCAN): 4.92 eV, direct, at Γ."]}, "run_times": {"this_calculation": ["ABINIT, r²SCAN single point, 2 runs (12 atoms): 2.1 min (32 k-points, spin-polarised, light settings) and 3.0 min (128 k-points) on 16 vCPUs (AMD EPYC).", "The learned potential PET-OMat, finite-difference Hessian to precondition DFT's relaxation (12 atoms): 8 s on 4 vCPUs (Intel Xeon).", "ABINIT, r²SCAN relaxation (12 atoms, 32 k-points, 4 steps): 7.4 min on 16 vCPUs (AMD EPYC).", "ABINIT, r²SCAN single point with band energies (12 atoms, 75 k-points, bands at 52 k-points): 3.4 min on 16 vCPUs (AMD EPYC).", "Together these used 4.2 vCPU-hours."]}}